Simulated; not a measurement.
{"material": "amorphous SiO₂/largely crystalline HfO₂ with an oxide layer of 50% Mo and 50% Ta", "family": "dipole layers between amorphous silica and largely crystalline hafnia", "design": {"dopant": "Mo", "codopant": "Ta", "share": 50}, "added_cations_1e14_per_cm2": {"Mo": 3.63, "Ta": 3.63}, "method": "Learned potentials made this structure. NEP89 quenched the two films, and PET-MAD relaxed them, and then, with every mass set to 25 u, melted the middle of the stack at 5000 K, held it at 3200 K for 4.5 ps, cooled it to 1400 K in 9 ps and then to 100 K, and relaxed it. r²SCAN at 500 eV (PAW, Γ point, dipole correction) then relaxed it for up to 12 steps, towards 0.12 eV/Å. Atoms tagged 0 stayed where the potentials put them, and those tagged 2 moved as one body. The undoped stacks' and crystalline oxides' values were calculated beforehand in the DFT code, with the same PAW files. A threshold shift is the vacuum step of a blank, which is the same stack with a layer of HfO₂, less this stack's.", "check_against_measurements": "This method missed its check: for six elements, differences between mean shifts were 0.32 V off, where 0.25 was allowed and predicting no change gives 0.44. That supports a large change's direction, and not its size. The other quantities are unchecked. No measured shift was compared for Mo.", "limits": "There is no silicon channel, gate metal or fixed charge, and the layer was put at the interface by hand. The potentials have no explicit long-range electrostatics. PET-MAD's energies favour large dipoles more than r²SCAN's do, so it probably exaggerates differences between layers. The slab's free faces can set its gap. The melt's height is fixed by an assumed volume for each oxide, which the added thickness mostly repeats.", "note": "This is one small glass. Its step scatters from glass to glass by 0.6 to 1.2 V, depending on the layer, so only the mean of many is a prediction. A state's shares are as the DFT code divides it among the atoms, and another division would give other shares.", "zero_of_the_shifts": "The blank only adds HfO₂ to HfO₂, which should shift nothing, yet its vacuum step lies 0.26 ± 0.05 V from that of the stack with no layer, for an unknown cause. So the zero of these shifts is unsure by about that much, and those from the blank were mostly more negative than the measured ones.", "threshold_shift_of_all_cells_V": {"mean": -0.344, "standard_error": 0.074, "cells": 125, "mean_from_the_stack_with_no_layer": -0.078}, "r2SCAN": {"vacuum_step_hafnia_less_silica_eV": -0.009, "slab_gap_eV": 2.39, "highest_filled_state_shares": {"O": 0.95, "Si": 0.0, "Hf": 0.04, "Ta": 0.0, "Mo": 0.0}, "lowest_empty_state_shares": {"O": 0.42, "Si": 0.01, "Hf": 0.0, "Ta": 0.02, "Mo": 0.55}, "threshold_shift_V": -1.579, "largest_force_left_eV_per_angstrom": 0.093, "dopants": {"Mo": {"effective_coordination_number": 3.74, "oxygen_bond_angstrom": 1.779, "share_of_its_oxygens_on_Si": 0.06, "share_of_its_oxygens_on_Hf": 0.25}, "Ta": {"effective_coordination_number": 5.32, "oxygen_bond_angstrom": 1.968, "share_of_its_oxygens_on_Si": 0.05, "share_of_its_oxygens_on_Hf": 0.55}}, "Si_O_Si_bridges": 47, "oxygens_on_one_Si": 2, "O_O_bonds": 0}, "structure_from_the_learned_potentials": {"cell_angstrom": [10.5, 10.5, 30.0], "elements": "O Si O O Si O O O O O O O Si Si O O Si Si O O Si O O O O O O Si Si O Si Si O Si Si Si O Si O O O Si Si O O O O O Si Si O O Si Si O O O O O O Si O O O O Si O O O O Si O O O O Hf O O Hf O O O O O O O Hf O O O O O O Hf O O O O Hf O O O Hf Hf O O Hf Hf O O O O O O O O Hf O Hf O Hf Hf O Hf O Hf O Hf O Hf Hf O Hf O O Hf O Hf Hf O O Hf O Hf O O O O O O O O O O Ta Ta O Mo O Ta O O O O O O Mo O O Mo Mo O Ta O", "tags": "111010100010011100000100100111111011000101011111000100100001010010110010122222112211112221212122112212111122211111121222122221212111212122211211111111111111111111111111111111", "positions_angstrom": [[2.376, 5.495, 10.113], [2.1, 8.334, 11.877], [10.214, 2.003, 10.915], [10.174, 3.996, 5.077], [6.024, 1.902, 11.615], [6.128, 1.006, 5.554], [5.682, 1.575, 10.053], [4.032, 7.667, 8.178], [0.287, 7.834, 7.392], [8.171, 8.088, 7.742], [5.213, 0.721, 12.406], [9.475, 1.37, 5.468], [5.433, 10.312, 6.449], [3.036, 4.204, 9.331], [9.9, 8.508, 9.722], [8.986, 10.294, 11.371], [9.619, 8.668, 8.142], [2.504, 10.096, 6.71], [2.319, 4.42, 5.455], [2.261, 8.677, 5.908], [0.765, 8.012, 5.848], [6.903, 7.233, 9.788], [1.303, 0.606, 6.337], [10.314, 9.224, 5.237], [6.477, 6.816, 14.052], [5.412, 8.695, 6.131], [7.575, 3.194, 5.378], [2.117, 5.35, 11.748], [4.89, 9.681, 12.825], [4.481, 4.073, 10.035], [5.732, 7.675, 10.819], [8.765, 1.276, 10.824], [10.13, 4.24, 9.686], [4.936, 7.294, 6.874], [4.799, 4.634, 11.516], [0.59, 3.315, 10.579], [6.409, 2.52, 7.681], [6.594, 1.3, 8.742], [6.242, 6.45, 7.321], [1.963, 3.005, 9.712], [8.523, 5.543, 8.3], [9.762, 8.913, 11.272], [10.264, 0.127, 6.121], [8.121, 1.231, 9.321], [0.959, 4.215, 11.887], [3.372, 9.121, 12.538], [5.266, 6.213, 11.41], [6.032, 8.621, 12.166], [9.132, 2.937, 5.785], [0.816, 5.0, 5.709], [6.099, 10.469, 7.932], [1.883, 6.806, 12.393], [6.217, 2.586, 6.056], [9.75, 4.507, 8.174], [9.902, 4.728, 14.475], [9.269, 3.171, 7.389], [0.504, 5.069, 7.307], [4.152, 6.164, 5.997], [0.719, 6.55, 5.144], [4.723, 8.8, 10.152], [3.755, 4.588, 6.228], [3.456, 4.721, 12.423], [2.544, 9.824, 8.302], [3.454, 4.271, 7.791], [0.665, 9.059, 12.072], [7.463, 6.754, 8.314], [5.697, 3.425, 12.105], [7.635, 1.869, 11.815], [3.888, 0.28, 6.308], [4.923, 3.544, 5.729], [3.371, 8.706, 9.201], [9.679, 10.195, 7.584], [3.839, 0.711, 21.266], [2.694, 2.38, 22.903], [10.469, 2.372, 23.098], [4.099, 7.622, 23.394], [2.727, 0.623, 24.854], [7.978, 0.624, 24.855], [10.422, 4.142, 19.69], [6.843, 1.523, 18.936], [10.462, 5.868, 23.102], [7.972, 4.123, 24.869], [6.987, 8.527, 16.638], [6.573, 4.049, 20.474], [9.291, 0.806, 17.655], [3.696, 4.487, 17.376], [9.345, 4.119, 23.394], [2.722, 4.12, 24.864], [0.288, 0.617, 24.913], [9.537, 3.631, 17.049], [2.686, 5.866, 22.906], [1.555, 7.958, 17.847], [7.936, 5.866, 22.908], [7.707, 5.854, 20.807], [7.945, 2.382, 22.908], [10.469, 9.367, 23.095], [6.478, 0.579, 21.164], [3.787, 7.608, 21.29], [1.436, 2.371, 24.486], [7.975, 7.62, 24.859], [1.314, 7.463, 20.829], [5.534, 7.626, 24.923], [4.96, 7.707, 19.658], [10.5, 0.862, 19.288], [1.331, 5.63, 18.978], [9.063, 4.136, 21.31], [4.098, 4.123, 23.393], [6.687, 2.374, 24.491], [5.215, 9.371, 23.102], [8.484, 8.34, 18.928], [9.047, 0.578, 20.97], [9.104, 5.74, 19.307], [9.083, 7.589, 21.24], [3.82, 4.127, 21.271], [2.608, 9.384, 15.683], [0.284, 7.62, 24.918], [5.192, 4.129, 18.851], [5.538, 0.623, 24.916], [9.35, 7.618, 23.391], [5.531, 4.123, 24.922], [7.709, 9.213, 20.744], [4.104, 0.625, 23.39], [2.723, 7.62, 24.861], [6.682, 5.872, 24.494], [5.22, 2.375, 23.101], [7.659, 2.251, 20.819], [5.212, 5.874, 23.107], [2.124, 9.4, 20.892], [2.693, 9.37, 22.905], [2.527, 5.791, 20.851], [10.421, 7.507, 19.235], [9.037, 2.627, 19.323], [1.435, 9.367, 24.486], [6.169, 9.308, 19.327], [7.945, 9.37, 22.906], [2.609, 2.45, 20.756], [0.281, 4.118, 24.92], [9.355, 0.619, 23.388], [6.685, 9.372, 24.488], [4.202, 2.397, 19.284], [1.359, 0.784, 20.974], [1.431, 5.867, 24.49], [6.566, 6.319, 19.012], [5.093, 0.522, 19.648], [8.072, 5.667, 16.239], [6.496, 7.569, 21.14], [9.701, 7.003, 17.247], [3.509, 6.356, 15.423], [5.322, 4.227, 14.834], [5.096, 9.675, 14.443], [3.962, 7.685, 17.655], [7.031, 1.162, 16.16], [1.281, 4.164, 21.152], [2.273, 8.251, 10.269], [6.095, 10.06, 16.006], [2.753, 6.06, 17.425], [8.768, 7.844, 12.022], [7.944, 7.93, 13.7], [7.69, 9.538, 14.282], [8.001, 2.219, 17.537], [4.719, 10.356, 17.217], [3.575, 9.448, 19.45], [5.851, 6.178, 16.75], [1.158, 2.571, 19.191], [0.35, 9.415, 19.707], [9.228, 7.374, 14.63], [5.219, 5.874, 15.173], [1.726, 0.178, 17.939], [3.926, 5.878, 19.338], [9.874, 5.166, 16.094], [2.725, 9.338, 17.362], [6.682, 3.662, 17.624], [7.765, 7.04, 17.597], [1.18, 5.541, 16.385]]}, "structure_after_r2SCAN": {"cell_angstrom": [10.5, 10.5, 30.0], "elements": "O Si O O Si O O O O O O O Si Si O O Si Si O O Si O O O O O O Si Si O Si Si O Si Si Si O Si O O O Si Si O O O O O Si Si O O Si Si O O O O O O Si O O O O Si O O O O Si O O O O Hf O O Hf O O O O O O O Hf O O O O O O Hf O O O O Hf O O O Hf Hf O O Hf Hf O O O O O O O O Hf O Hf O Hf Hf O Hf O Hf O Hf O Hf Hf O Hf O O Hf O Hf Hf O O Hf O Hf O O O O O O O O O O Ta Ta O Mo O Ta O O O O O O Mo O O Mo Mo O Ta O", "tags": "111010100010011100000100100111111011000101011111000100100001010010110010122222112211112221212122112212111122211111121222122221212111212122211211111111111111111111111111111111", "positions_angstrom": [[2.394, 5.452, 10.113], [2.141, 8.301, 11.907], [10.2, 1.956, 10.9], [10.174, 3.996, 5.077], [6.023, 1.804, 11.647], [6.128, 1.006, 5.554], [5.687, 1.52, 10.068], [4.032, 7.667, 8.178], [0.287, 7.834, 7.392], [8.171, 8.088, 7.742], [5.271, 0.584, 12.436], [9.475, 1.37, 5.468], [5.433, 10.312, 6.449], [3.012, 4.15, 9.321], [9.931, 8.504, 9.712], [8.978, 10.218, 11.384], [9.619, 8.668, 8.142], [2.504, 10.096, 6.71], [2.319, 4.42, 5.455], [2.261, 8.677, 5.908], [0.765, 8.012, 5.848], [6.922, 7.223, 9.786], [1.303, 0.606, 6.337], [10.314, 9.224, 5.237], [6.57, 6.317, 13.901], [5.412, 8.695, 6.131], [7.575, 3.194, 5.378], [2.128, 5.304, 11.749], [4.967, 9.548, 12.928], [4.441, 3.937, 10.025], [5.72, 7.619, 10.805], [8.759, 1.207, 10.835], [10.11, 4.22, 9.687], [4.936, 7.294, 6.874], [4.792, 4.548, 11.476], [0.567, 3.273, 10.565], [6.409, 2.52, 7.681], [6.594, 1.3, 8.742], [6.242, 6.45, 7.321], [1.916, 2.968, 9.661], [8.523, 5.543, 8.3], [9.792, 8.853, 11.282], [10.264, 0.127, 6.121], [8.117, 1.193, 9.326], [0.97, 4.166, 11.865], [3.421, 9.045, 12.603], [5.243, 6.119, 11.279], [6.037, 8.458, 12.197], [9.132, 2.937, 5.785], [0.816, 5.0, 5.709], [6.099, 10.469, 7.932], [1.895, 6.762, 12.383], [6.217, 2.586, 6.056], [9.75, 4.507, 8.174], [10.423, 4.247, 14.639], [9.269, 3.171, 7.389], [0.504, 5.069, 7.307], [4.152, 6.164, 5.997], [0.719, 6.55, 5.144], [4.753, 8.788, 10.148], [3.755, 4.588, 6.228], [3.474, 4.676, 12.414], [2.544, 9.824, 8.302], [3.454, 4.271, 7.791], [0.7, 9.034, 12.074], [7.463, 6.754, 8.314], [5.672, 3.341, 12.1], [7.638, 1.811, 11.824], [3.888, 0.28, 6.308], [4.923, 3.544, 5.729], [3.389, 8.711, 9.211], [9.679, 10.195, 7.584], [4.282, -0.214, 21.485], [3.137, 1.472, 23.117], [10.911, 1.463, 23.312], [4.541, 6.713, 23.607], [3.169, -0.285, 25.068], [8.421, -0.285, 25.069], [10.927, 3.255, 19.989], [7.209, 0.79, 19.179], [10.905, 4.96, 23.316], [8.415, 3.214, 25.083], [7.457, 7.994, 16.731], [7.052, 3.246, 20.647], [9.637, -0.059, 17.879], [4.237, 3.61, 17.551], [9.788, 3.21, 23.608], [3.165, 3.212, 25.078], [0.73, -0.292, 25.127], [9.834, 2.718, 17.005], [3.128, 4.958, 23.12], [2.014, 7.065, 18.054], [8.378, 4.958, 23.122], [8.209, 4.995, 20.98], [8.388, 1.474, 23.122], [10.912, 8.458, 23.308], [6.941, -0.3, 21.381], [4.26, 6.706, 21.48], [1.879, 1.463, 24.7], [8.418, 6.711, 25.073], [1.787, 6.551, 21.007], [5.976, 6.718, 25.137], [5.43, 6.823, 19.826], [10.933, -0.041, 19.448], [1.926, 4.68, 19.23], [9.506, 3.197, 21.537], [4.541, 3.214, 23.607], [7.13, 1.466, 24.704], [5.657, 8.462, 23.316], [8.989, 7.537, 19.094], [9.484, -0.295, 21.099], [9.729, 4.87, 19.614], [9.528, 6.739, 21.448], [4.295, 3.191, 21.474], [3.062, 8.419, 15.875], [0.726, 6.711, 25.132], [5.632, 3.142, 19.092], [5.981, -0.286, 25.13], [9.793, 6.709, 23.604], [5.974, 3.214, 25.136], [8.175, 8.34, 20.943], [4.547, -0.284, 23.604], [3.166, 6.711, 25.075], [7.125, 4.963, 24.708], [5.662, 1.467, 23.314], [8.126, 1.396, 21.017], [5.654, 4.966, 23.321], [2.584, 8.494, 21.104], [3.135, 8.461, 23.119], [3.057, 4.892, 21.068], [10.9, 6.642, 19.414], [9.48, 1.828, 19.487], [1.878, 8.458, 24.7], [6.634, 8.441, 19.526], [8.387, 8.461, 23.12], [3.039, 1.522, 20.987], [0.724, 3.21, 25.134], [9.798, -0.29, 23.602], [7.128, 8.463, 24.702], [4.573, 1.455, 19.482], [1.795, -0.127, 21.175], [1.874, 4.958, 24.704], [7.149, 5.579, 19.034], [5.556, -0.361, 19.883], [8.508, 4.965, 16.357], [6.962, 6.641, 21.278], [10.147, 6.168, 17.411], [3.857, 5.482, 15.613], [5.868, 3.591, 14.948], [5.262, 9.484, 14.518], [4.393, 6.756, 17.893], [7.354, 0.48, 16.373], [1.769, 3.262, 21.427], [2.315, 8.245, 10.293], [6.409, 9.44, 16.087], [3.218, 5.124, 17.672], [8.878, 7.683, 11.976], [8.031, 7.46, 13.635], [7.774, 9.015, 14.348], [8.444, 1.451, 17.74], [5.086, 9.495, 17.403], [4.025, 8.55, 19.645], [6.34, 5.755, 16.659], [1.598, 1.669, 19.417], [0.822, 8.536, 19.911], [9.27, 6.817, 14.552], [5.576, 5.228, 15.207], [2.14, -0.721, 18.086], [4.52, 4.932, 19.582], [10.277, 4.384, 16.304], [3.177, 8.452, 17.556], [7.126, 2.894, 17.815], [8.172, 6.425, 17.645], [1.591, 4.599, 16.718]]}, "run_times": ["melt and quench of 2 cells with the learned potential PET-MAD, 64 runs (174 atoms): 3,138 to 5,772 s each on 4 vCPUs (AMD EPYC, Intel Xeon).", "r²SCAN relaxation, 128 runs (174 atoms): 139 to 947 s each on 16 vCPUs (AMD EPYC, Intel Xeon).", "HSE06 single point, 4 runs (174 atoms): 534 to 1,585 s each on 16 vCPUs (AMD EPYC, Intel Xeon)."]}